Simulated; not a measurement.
{"formula": "Sr3Ni2Zn9", "space_group": "Immm", "property": "optical response and colour of a metal", "method": {"name": "r²SCAN", "program": "dft", "known_error": "In our tests on 21 metals, its reflectance near 633 nm missed the measured one by 4 percentage points in the median, but by 19 to 28 in copper, TiN and AuAl₂, and in an earlier test by 38 in VN."}, "notes": ["The spectrum is that of independent particles, without local fields or spin–orbit coupling. The free electrons' damping isn't calculated, but taken as 0.1 eV. The transitions between bands are smeared by 0.1 eV, and their lifetimes, which would smooth peaks and dips, are left out.", "A reflectance is a flat surface's at normal incidence, and the colour is that of its mirror reflection in daylight. They and ε are means over polarisations. The film is free-standing and has that mean ε, and the sunlight is AM1.5G. The sphere is far smaller than the wavelength, and a value for a range is a mean over photon energy.", "The lowest plasmon is taken as the first energy at which ε₁ rises through zero with an ε₂ under 2, or under 5 if that zero is sharp. The strongest peak of energy loss can lie far higher. Over 8 eV ε₁ often grazes zero, so the plasmon can be many eV wide, and another zero could have counted. Its energy hasn't been tested against measurement."], "values": {"unscreened_plasma_energy_of_free_electrons_eV": 4.09, "least_unscreened_plasma_energy_over_polarisations_eV": 3.43, "polarisation_of_plasmon_and_onset": "along a", "lowest_plasmon_eV": 11.08, "interband_onset_eV": null, "reflectance_percent": {"450 nm": 56, "550 nm": 61, "633 nm": 60, "650 nm": 61}, "permittivity_at_633_nm": {"ε1": -7.2, "ε2": 14}, "interband_ε2": {"0.5 eV": 109, "0.75 eV": 52, "1 eV": 33, "1.25 eV": 22, "1.5 eV": 17, "2 eV": 14, "3 eV": 8.7, "5 eV": 4.0}, "plasmonic_quality_−ε1/ε2_at_633_nm": 0.51, "colour_CIELAB": {"L*": 82, "a*": -2, "b*": 4, "C*": 4}, "sunlight_absorbed_by_an_opaque_piece_percent": 32, "daylight_through_a_10_nm_film_percent": 31, "width_of_hyperbolic_range_eV": 0.0, "absorption_of_a_small_sphere_in_water_um2_per_um3": {"400 to 700 nm": 23, "700 to 1350 nm": 5.1}, "mean_interband_ε2_from_800_to_2500_nm": 40}, "structure": {"cell": {"a": 4.273, "b": 10.086, "c": 12.589}, "sites": [["Sr", "2a", 0, 0, 0], ["Sr", "4i", 0, 0, 0.3024], ["Ni", "4h", 0, 0.199, 0.5], ["Zn", "2d", 0.5, 0, 0.5], ["Zn", "8l", 0, 0.2885, 0.1076], ["Zn", "8l", 0, 0.3203, 0.3289]], "relaxed_in": "r²SCAN", "starting_structure": "a calculated one from the Alexandria database"}, "ground_state": {"method": "r²SCAN", "program": "dft", "energy_above_hull_meV_per_atom": 69, "magnetic_order": "none"}, "notes_on_the_results": {"notes": ["The free electrons' plasma energy is 4.09 eV (4.5 along a, 3.4 along b and 4.2 along c). The plasmon is given for light polarised along a, where the crystal conducts best. With the transitions between bands, the lowest plasmon lies at 11.08 eV, where that polarisation's ε₁ rises through zero and ε₂, with the free electrons' part, is 0.75.", "For light polarised along a, the ε₂ of the transitions between bands is already over 1 at 0.3 eV, the lowest energy that is looked at, so no onset is given. A clear window, in which it stays under 1 just above the plasmon, is looked for only where the plasmon lies under 5 eV.", "At 633 nm, by axis, ε is −10 + 17i along a, −4.7 + 12i along b and −6.7 + 14i along c. Depending on the polarisation, it reflects 65% along a, 55% along b and 59% along c, a contrast of 10 points.", "The absorption of a small sphere of it in water has no strong, clear peak between 0.5 and 5 eV, but rises to 115 μm² per μm³ by 5 eV. The sphere's plasmon needs ε₁ near −3.5 and a small ε₂."]}, "run_times": {"this_property": ["r²SCAN single point with independent-particle optics (14 atoms, 288 k-points, 144-point k-mesh for the optics, 194 bands, k·p interpolation between the k-points): 40 s on 16 vCPUs (AMD EPYC)."]}}